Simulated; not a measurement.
{"formula": "ZrFe2", "space_group": "Fd-3m", "property": "the elastic constants, and the bulk, shear and Young's moduli, in a hybrid", "method": {"name": "small strains in a hybrid, starting from the crystal as relaxed in PBE0", "program": "dft", "run_in": "PBE0", "in_general": "The crystal is strained slightly along each independent direction, in the hybrid that relaxed it and its own magnetic order. Each cell's atoms are relaxed on a coarse k-mesh, and r²SCAN's change of stress on a fine one corrects for that, except in a magnetic or correlated insulator, or where a strain nearly closes r²SCAN's gap. The moduli are Hill's means at 0 K. The DFT code relaxes the crystal and each strained cell's atoms, and gives the stresses. Our own scripts combine them and fit the constants.", "caveats": ["Those differ slightly, which adds to the error of any difference between the runs, and can by itself fail a check."]}, "caution": "Some of these results are doubtful; see the notes after them.", "values": {"bulk_modulus_in_GPa": null, "shear_modulus_in_GPa": null, "Young's_modulus_in_GPa": null}, "structure": {"origin_choice": 2, "cell": {"a": 7.219}, "sites": [["Zr", "8a", 0.125, 0.125, 0.125], ["Fe", "16d", 0.5, 0.5, 0.5]], "relaxed_in": "PBE0", "starting_structure": "a measured one from the Crystallography Open Database"}, "notes_on_the_results": {"notes": ["There are no reliable elastic constants in PBE0. A strained cell lies 2.0 meV per atom lower than it would if its stress were linear in the strain, so the stresses give no reliable elastic constants. That can happen where a strain lets an open shell's orbitals or spins settle into another state, or where the crystal is near an instability.", "A linear fit to the stresses all the same gives, in GPa, C₁₁ = 222, C₁₂ = 79.6, C₄₄ = 56.6 (atoms relaxed under strains of about 2%). Hill's mean of those gives a bulk modulus of 127 GPa and a shear modulus of 62.1 GPa. These numbers may be far off, and don't count as results."]}, "run_times": {"this_calculation": ["r²SCAN relaxation in a fixed cell for the elastic constants, 3 runs (6 atoms, 13×13×13 k-mesh, spin-polarised): from 9 s (1 step) to 90 s (3 steps) on 16 vCPUs (AMD EPYC), summing to 3.0 min.", "PBE0 relaxation in a fixed cell for the elastic constants, 3 runs (6 atoms, 5×5×5 k-mesh, spin-polarised): from 25 s (1 step) to 2.1 min (3 steps) on 16 vCPUs (AMD EPYC), summing to 4.4 min.", "r²SCAN single point for the elastic constants, 5 runs (6 atoms, spin-polarised): from 4 s (5×5×5 k-mesh) to 14 s (6×6×6 k-mesh) on 4 vCPUs (AMD EPYC), summing to 50 s.", "r²SCAN single point for the elastic constants (6 atoms, 13×13×13 k-mesh, spin-polarised): 45 s on 4 vCPUs (AMD EPYC).", "r²SCAN single point for the elastic constants, 2 runs (6 atoms, 13×13×13 k-mesh, spin-polarised): 24 to 31 s each on 16 vCPUs (AMD EPYC).", "PBE0 single point for the elastic constants, 2 runs (6 atoms, 6×6×6 k-mesh, spin-polarised): 2.2 to 2.3 min each on 16 vCPUs (AMD EPYC).", "Together these used 3.6 vCPU-hours."]}}